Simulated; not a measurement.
{"material": "amorphous SiO₂/largely crystalline HfO₂ with an oxide layer of 50% Lu and 50% Tl", "family": "dipole layers between amorphous silica and largely crystalline hafnia", "design": {"dopant": "Tl", "codopant": "Lu", "share": 50}, "added_cations_1e14_per_cm2": {"Lu": 3.63, "Tl": 3.63}, "method": "Learned potentials made this structure. NEP89 quenched the two films, and PET-MAD relaxed them, and then, with every mass set to 25 u, melted the middle of the stack at 5000 K, held it at 3200 K for 4.5 ps, cooled it to 1400 K in 9 ps and then to 100 K, and relaxed it. r²SCAN at 500 eV (PAW, Γ point, dipole correction) then relaxed it for up to 12 steps, towards 0.12 eV/Å. Atoms tagged 0 stayed where the potentials put them, and those tagged 2 moved as one body. The undoped stacks' and crystalline oxides' values were calculated beforehand in the DFT code, with the same PAW files. A threshold shift is the vacuum step of a blank, which is the same stack with a layer of HfO₂, less this stack's.", "check_against_measurements": "This method missed its check: for six elements, differences between mean shifts were 0.32 V off, where 0.25 was allowed and predicting no change gives 0.44. That supports a large change's direction, and not its size. The other quantities are unchecked. No measured shift was compared for Lu. No measured shift was compared for Tl.", "limits": "There is no silicon channel, gate metal or fixed charge, and the layer was put at the interface by hand. The potentials have no explicit long-range electrostatics. PET-MAD's energies favour large dipoles more than r²SCAN's do, so it probably exaggerates differences between layers. The slab's free faces can set its gap. The melt's height is fixed by an assumed volume for each oxide, which the added thickness mostly repeats.", "note": "This is one small glass. Its step scatters from glass to glass by 0.6 to 1.2 V, depending on the layer, so only the mean of many is a prediction. A state's shares are as the DFT code divides it among the atoms, and another division would give other shares.", "zero_of_the_shifts": "The blank only adds HfO₂ to HfO₂, which should shift nothing, yet its vacuum step lies 0.26 ± 0.05 V from that of the stack with no layer, for an unknown cause. So the zero of these shifts is unsure by about that much, and those from the blank were mostly more negative than the measured ones.", "threshold_shift_of_all_cells_V": {"mean": -0.734, "standard_error": 0.084, "cells": 125, "mean_from_the_stack_with_no_layer": -0.454}, "r2SCAN": {"vacuum_step_hafnia_less_silica_eV": 0.066, "slab_gap_eV": 4.033, "highest_filled_state_shares": {"O": 0.86, "Si": 0.0, "Hf": 0.03, "Tl": 0.07, "Lu": 0.04}, "lowest_empty_state_shares": {"O": 0.69, "Si": 0.27, "Hf": 0.01, "Tl": 0.03, "Lu": 0.0}, "threshold_shift_V": -1.927, "largest_force_left_eV_per_angstrom": 0.079, "dopants": {"Lu": {"effective_coordination_number": 5.1, "oxygen_bond_angstrom": 2.185, "share_of_its_oxygens_on_Si": 0.19, "share_of_its_oxygens_on_Hf": 0.69}, "Tl": {"effective_coordination_number": 3.97, "oxygen_bond_angstrom": 2.632, "share_of_its_oxygens_on_Si": 0.61, "share_of_its_oxygens_on_Hf": 0.44}}, "Si_O_Si_bridges": 44, "oxygens_on_one_Si": 8, "O_O_bonds": 0}, "structure_from_the_learned_potentials": {"cell_angstrom": [10.5, 10.5, 29.0], "elements": "O O O O Si O Si O O O O O Si O O Si Si Si O Si Si O O O Si O Si O O Si O O O Si O O O O O Si Si O O Si O O O O O Si Si O O O O O O Si Si O Si O O O Si Si O O Si O O Si O Hf Hf O O O O O O O O O O O O Hf O O Hf Hf O O O Hf Hf O O Hf O Hf Hf O Hf Hf Hf Hf O O Hf O Hf O O O O O O O O O O Hf O O O O Hf Hf Hf Hf O O O O Hf O Hf O O Hf O O Tl O O Lu O Lu Tl O O O Tl O Lu Lu Tl O", "tags": "0100111100100001010001101111000100100000111011001000101111110001101011012121122222111221122212221112111211211122221211112111212221121222222121111111111111111111", "positions_angstrom": [[7.958, 3.794, 7.702], [6.07, 8.585, 10.179], [5.118, 6.359, 5.402], [9.864, 5.05, 6.151], [2.894, 9.711, 9.583], [0.728, 2.78, 9.777], [3.11, 4.626, 11.162], [4.809, 8.368, 12.721], [9.252, 0.925, 7.853], [0.346, 1.408, 5.72], [6.686, 2.476, 11.894], [6.62, 9.999, 7.716], [1.799, 3.466, 8.664], [5.679, 4.941, 7.491], [5.818, 0.955, 5.543], [1.774, 7.553, 11.207], [1.825, 1.175, 6.398], [6.102, 8.772, 11.812], [1.164, 7.209, 6.609], [4.845, 2.131, 6.094], [5.746, 4.946, 5.858], [6.408, 3.777, 9.752], [8.78, 0.975, 12.545], [1.703, 10.051, 6.403], [0.92, 1.28, 10.408], [2.165, 4.013, 12.302], [8.09, 6.475, 12.226], [7.865, 4.229, 19.068], [5.318, 7.782, 7.732], [0.31, 5.913, 7.183], [3.46, 8.271, 6.057], [2.342, 0.689, 9.923], [8.858, 8.914, 8.882], [5.643, 9.071, 8.665], [2.789, 8.814, 10.918], [2.117, 8.838, 8.482], [7.311, 4.863, 5.393], [4.976, 3.59, 5.342], [1.847, 2.175, 7.686], [2.095, 8.552, 6.884], [9.574, 7.514, 9.516], [2.675, 1.849, 14.681], [7.792, 0.708, 10.081], [9.296, 1.217, 6.224], [8.959, 6.236, 13.562], [3.01, 3.929, 9.646], [4.357, 10.012, 8.983], [9.771, 6.56, 8.208], [8.745, 6.768, 10.713], [6.4, 3.652, 8.175], [5.002, 7.804, 6.132], [8.697, 2.614, 5.648], [0.548, 7.664, 10.156], [8.28, 0.032, 5.674], [6.435, 10.344, 12.135], [0.882, 1.318, 12.014], [7.143, 5.138, 11.955], [8.97, 0.028, 9.161], [7.442, 1.04, 11.648], [3.172, 9.476, 14.42], [6.719, 10.214, 6.079], [3.318, 1.574, 5.82], [5.481, 2.404, 7.604], [10.323, 2.569, 13.973], [10.27, 1.158, 13.24], [8.514, 4.124, 6.205], [10.324, 0.182, 10.017], [6.064, 8.851, 5.454], [6.217, 3.962, 11.334], [7.242, 7.842, 12.446], [1.253, 4.799, 7.915], [4.14, 8.174, 14.207], [6.33, 2.503, 21.835], [8.839, 9.556, 19.462], [7.795, 2.501, 23.227], [10.218, 9.608, 18.021], [10.29, 6.104, 17.966], [1.077, 6.004, 21.838], [1.078, 9.508, 21.834], [1.08, 2.507, 21.844], [9.053, 9.517, 21.637], [3.842, 7.757, 23.594], [7.805, 6.529, 17.43], [2.969, 7.007, 14.44], [3.637, 4.278, 15.651], [6.648, 4.249, 23.657], [3.805, 9.518, 21.638], [1.045, 0.759, 18.401], [4.932, 9.354, 18.064], [3.84, 4.255, 23.604], [5.218, 7.752, 22.128], [7.8, 6.0, 23.226], [4.995, 6.154, 17.832], [1.403, 7.756, 23.646], [9.056, 2.504, 21.645], [5.212, 0.754, 22.127], [6.067, 0.575, 18.177], [2.392, 6.316, 17.541], [7.439, 9.442, 17.887], [10.462, 0.757, 22.129], [4.969, 0.661, 19.975], [6.331, 7.748, 18.306], [3.547, 9.472, 19.535], [6.653, 7.752, 23.653], [3.702, 5.953, 19.514], [3.782, 6.147, 16.161], [7.8, 9.505, 23.223], [3.674, 2.602, 19.534], [2.441, 7.7, 19.67], [10.217, 0.736, 20.022], [2.55, 6.004, 23.223], [6.327, 9.503, 21.838], [2.548, 2.505, 23.232], [9.087, 4.256, 23.601], [4.887, 4.305, 20.072], [1.396, 0.754, 23.656], [10.244, 2.4, 18.009], [1.131, 7.764, 12.663], [0.458, 7.82, 15.92], [10.231, 4.314, 19.991], [9.087, 0.753, 23.602], [10.228, 7.824, 19.899], [7.756, 1.008, 19.271], [8.88, 6.003, 19.414], [6.644, 0.754, 23.652], [2.448, 0.793, 19.822], [3.838, 0.757, 23.6], [1.399, 4.258, 23.658], [10.465, 7.756, 22.125], [8.984, 2.625, 19.553], [0.987, 7.879, 18.201], [10.464, 4.253, 22.132], [7.702, 7.713, 19.776], [9.054, 6.006, 21.641], [9.092, 7.758, 23.594], [3.807, 6.001, 21.641], [2.549, 9.508, 23.222], [3.805, 2.509, 21.646], [5.212, 4.25, 22.132], [2.399, 2.243, 17.69], [6.329, 6.0, 21.842], [1.295, 8.719, 14.367], [5.006, 7.685, 19.987], [5.809, 0.91, 16.207], [7.339, 9.766, 15.199], [0.506, 4.692, 15.796], [2.661, 6.199, 10.99], [0.97, 4.226, 17.894], [5.068, 2.441, 18.124], [4.024, 2.194, 16.192], [6.749, 4.25, 16.959], [4.67, 4.364, 11.62], [5.137, 7.69, 15.394], [2.5, 4.301, 19.375], [3.684, 1.035, 12.719], [2.198, 9.578, 17.907], [1.688, 3.605, 14.365], [9.572, 6.206, 15.781], [10.059, 4.151, 11.829], [0.152, 10.319, 14.063]]}, "structure_after_r2SCAN": {"cell_angstrom": [10.5, 10.5, 29.0], "elements": "O O O O Si O Si O O O O O Si O O Si Si Si O Si Si O O O Si O Si O O Si O O O Si O O O O O Si Si O O Si O O O O O Si Si O O O O O O Si Si O Si O O O Si Si O O Si O O Si O Hf Hf O O O O O O O O O O O O Hf O O Hf Hf O O O Hf Hf O O Hf O Hf Hf O Hf Hf Hf Hf O O Hf O Hf O O O O O O O O O O Hf O O O O Hf Hf Hf Hf O O O O Hf O Hf O O Hf O O Tl O O Lu O Lu Tl O O O Tl O Lu Lu Tl O", "tags": "0100111100100001010001101111000100100000111011001000101111110001101011012121122222111221122212221112111211211122221211112111212221121222222121111111111111111111", "positions_angstrom": [[7.958, 3.794, 7.702], [6.159, 8.62, 10.138], [5.118, 6.359, 5.402], [9.864, 5.05, 6.151], [2.888, 9.731, 9.571], [0.717, 2.795, 9.748], [3.12, 4.679, 11.082], [4.882, 8.425, 12.571], [9.252, 0.925, 7.853], [0.346, 1.408, 5.72], [6.736, 2.541, 11.893], [6.62, 9.999, 7.716], [1.799, 3.466, 8.664], [5.679, 4.941, 7.491], [5.818, 0.955, 5.543], [1.782, 7.562, 11.159], [1.825, 1.175, 6.398], [6.206, 8.842, 11.758], [1.164, 7.209, 6.609], [4.845, 2.131, 6.094], [5.746, 4.946, 5.858], [6.402, 3.786, 9.745], [8.869, 1.061, 12.469], [1.703, 10.051, 6.403], [0.932, 1.296, 10.366], [2.106, 4.1, 12.166], [8.099, 6.51, 12.158], [8.059, 4.354, 18.746], [5.318, 7.782, 7.732], [0.31, 5.913, 7.183], [3.46, 8.271, 6.057], [2.339, 0.719, 9.831], [8.858, 8.914, 8.882], [5.643, 9.071, 8.665], [2.75, 8.868, 10.918], [2.117, 8.838, 8.482], [7.311, 4.863, 5.393], [4.976, 3.59, 5.342], [1.847, 2.175, 7.686], [2.095, 8.552, 6.884], [9.573, 7.52, 9.498], [2.807, 1.903, 14.452], [7.82, 0.772, 10.05], [9.296, 1.217, 6.224], [9.02, 6.225, 13.434], [3.039, 3.935, 9.593], [4.357, 10.012, 8.983], [9.771, 6.56, 8.208], [8.722, 6.749, 10.64], [6.4, 3.652, 8.175], [5.002, 7.804, 6.132], [8.697, 2.614, 5.648], [0.546, 7.667, 10.122], [8.28, 0.032, 5.674], [6.525, 10.406, 12.102], [0.966, 1.337, 11.963], [7.086, 5.22, 11.921], [8.979, 0.031, 9.161], [7.504, 1.115, 11.621], [3.319, 9.616, 14.27], [6.719, 10.214, 6.079], [3.318, 1.574, 5.82], [5.481, 2.404, 7.604], [10.418, 2.599, 13.929], [10.358, 1.198, 13.186], [8.514, 4.124, 6.205], [10.339, 0.182, 10.006], [6.064, 8.851, 5.454], [6.21, 4.003, 11.321], [7.353, 7.927, 12.397], [1.253, 4.799, 7.915], [4.279, 8.31, 14.086], [6.527, 2.648, 21.52], [9.033, 9.692, 19.16], [7.992, 2.645, 22.913], [10.409, 9.75, 17.728], [10.479, 6.242, 17.733], [1.274, 6.148, 21.523], [1.274, 9.652, 21.52], [1.277, 2.651, 21.53], [9.25, 9.661, 21.322], [4.038, 7.902, 23.279], [7.998, 6.66, 17.125], [3.1, 7.157, 14.281], [3.793, 4.36, 15.356], [6.844, 4.394, 23.342], [4.001, 9.662, 21.324], [1.246, 0.897, 18.108], [5.122, 9.494, 17.747], [4.036, 4.4, 23.29], [5.414, 7.896, 21.813], [7.996, 6.145, 22.912], [5.205, 6.238, 17.537], [1.599, 7.901, 23.332], [9.252, 2.649, 21.331], [5.408, 0.898, 21.812], [6.269, 0.703, 17.87], [2.586, 6.412, 17.284], [7.632, 9.567, 17.587], [10.658, 0.901, 21.815], [5.168, 0.806, 19.652], [6.509, 7.878, 17.994], [3.744, 9.611, 19.226], [6.849, 7.896, 23.338], [3.905, 6.077, 19.227], [3.96, 6.211, 15.922], [7.996, 9.65, 22.909], [3.885, 2.741, 19.228], [2.64, 7.841, 19.383], [10.41, 0.879, 19.712], [2.746, 6.148, 22.909], [6.524, 9.647, 21.523], [2.745, 2.649, 22.917], [9.284, 4.4, 23.286], [5.101, 4.441, 19.751], [1.592, 0.898, 23.341], [10.437, 2.524, 17.704], [1.13, 7.73, 12.61], [0.616, 7.922, 15.747], [10.42, 4.439, 19.679], [9.283, 0.898, 23.287], [10.408, 7.981, 19.61], [7.956, 1.146, 18.941], [9.045, 6.131, 19.138], [6.841, 0.898, 23.338], [2.644, 0.928, 19.521], [4.034, 0.901, 23.286], [1.596, 4.402, 23.344], [10.661, 7.901, 21.81], [9.176, 2.751, 19.247], [1.175, 8.011, 17.95], [10.66, 4.398, 21.818], [7.88, 7.844, 19.463], [9.251, 6.151, 21.326], [9.288, 7.902, 23.279], [4.004, 6.146, 21.326], [2.745, 9.653, 22.907], [4.001, 2.653, 21.331], [5.408, 4.394, 21.817], [2.604, 2.396, 17.4], [6.525, 6.144, 21.527], [1.453, 8.789, 14.231], [5.202, 7.82, 19.664], [6.031, 1.023, 15.889], [7.64, 9.87, 15.022], [0.631, 4.813, 15.592], [2.723, 6.258, 10.871], [1.148, 4.354, 17.683], [5.284, 2.579, 17.807], [4.23, 2.284, 15.901], [6.929, 4.337, 16.665], [4.655, 4.383, 11.593], [5.309, 7.798, 15.218], [2.703, 4.432, 19.124], [3.763, 1.089, 12.522], [2.39, 9.706, 17.608], [1.791, 3.672, 14.235], [9.689, 6.323, 15.615], [9.957, 4.126, 11.842], [0.228, 10.344, 13.969]]}, "run_times": ["melt and quench of 2 cells with the learned potential PET-MAD, 64 runs (160 atoms): 1,968 to 5,215 s each on 4 vCPUs (AMD EPYC, Intel Xeon).", "r²SCAN relaxation, 125 runs (160 atoms): 128 to 1,288 s each on 16 vCPUs (AMD EPYC, Intel Xeon).", "HSE06 single point, 4 runs (160 atoms): 514 to 918 s each on 16 vCPUs (AMD EPYC, Intel Xeon)."]}